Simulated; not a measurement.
{"formula": "Ba2BiInSe5", "space_group": "Cmc2_1", "property": "surface energy and band edges", "of": {"face": "(0 1 0)", "termination": "BiSe, with Se at 0.54 Å beneath it as cut"}, "method": {"name": "r²SCAN+rVV10 on a slab", "program": "dft"}, "notes": ["The cut breaks 7.0 Ba–Se (3.28 to 3.57 Å) and 3.5 Bi–Se (2.73 Å) bonds per nm², for the two new faces together.", "The slab is bare and stoichiometric. A learned potential (PET-OMat) chose its cut and starting positions, from which r²SCAN+rVV10 relaxed it, with its middle held.", "The values leave out spin–orbit coupling."], "caution": "Some of these results are doubtful; see the notes after them.", "structure": {"cell": {"a": 4.325, "b": 19.093, "c": 13.23}, "sites": [["Ba", "4a", 0, 0.1134, 0], ["Ba", "4a", 0, 0.129, 0.3735], ["Bi", "4a", 0, 0.2163, 0.6632], ["In", "4a", 0, 0.442, 0.2438], ["Se", "4a", 0, 0.045, 0.6322], ["Se", "4a", 0, 0.2847, 0.0177], ["Se", "4a", 0, 0.3125, 0.32], ["Se", "4a", 0, 0.3585, 0.6843], ["Se", "4a", 0, 0.4957, 0.914]], "relaxed_in": "r²SCAN+rVV10", "starting_structure": "a measured one from the Crystallography Open Database", "slab": {"atoms": 54, "thickness_A": 28.6, "surface_cell": {"a": 4.33, "b": 13.23, "gamma": 90.0}}}, "values": {"surface_energy_J_per_m2": null, "ionisation_energy_eV": null, "electron_affinity_eV": null}, "ground_state": {"method": "r²SCAN+rVV10", "program": "dft", "energy_above_hull_meV_per_atom": 0, "magnetic_order": "none"}, "notes_on_the_results": {"notes": ["More than 3.5 Å below the face, neighbouring atoms move 0.6 Å against each other as the slab relaxes, so it may no longer be a piece of this crystal. So its figures are unreliable, and none is given as a value.", "The remaining notes are on the crystal's structure and ground state.", "Spin–orbit coupling narrows the gap in r²SCAN+rVV10 little, if at all. In our tests on such compounds of Pb, Bi or Po, that gap was typically 20 to 30% narrower than HSE06's, which may itself be too wide."], "on_the_method": {"known_error": "None applies, since it gives no value."}}, "run_times": {"this_property": ["The learned potential PET-OMat, first guess at the structure, which DFT may not use (18 atoms): 8 s on 4 vCPUs (Intel Xeon).", "The learned potential PET-OMat, screening and relaxations of candidate slabs, 4 runs (at most 128 atoms): from 44 s (1 face) to 7.0 min (14 faces) on 16 vCPUs (AMD EPYC), summing to 11 min.", "r²SCAN+rVV10 relaxation in a fixed cell, 2 runs (36 atoms, 8 k-points, cell with vacuum): 1.9 min (8 steps) and 3.3 min (5 steps) on 4 vCPUs.", "r²SCAN+rVV10 single point (36 atoms, 10 k-points, cell with vacuum): 55 s on 16 vCPUs (Intel Xeon).", "r²SCAN+rVV10 single point, 3 runs: from 38 s (18 atoms, 30 k-points) to 2.6 min (18 atoms, 70 k-points) on 4 vCPUs, summing to 4.3 min.", "r²SCAN+rVV10 relaxation in a fixed cell, 7 runs (cell with vacuum): from 46 s (36 atoms, 4 k-points, 7 steps) to 4.7 min (144 atoms, 2 k-points, 8 steps) on 16 vCPUs (AMD EPYC), summing to 16 min.", "r²SCAN+rVV10 single point, 19 runs: from 32 s (90 atoms, 1 k-point, cell with vacuum) to 4.6 min (54 atoms, 52 k-points, cell with vacuum) on 16 vCPUs (AMD EPYC), summing to 36 min.", "r²SCAN+rVV10 single point, 4 runs: from 36 s (36 atoms, 3 k-points, cell with vacuum) to 49 s (18 atoms, 48 k-points) on 4 vCPUs (AMD EPYC), summing to 2.7 min.", "r²SCAN+rVV10 single point with band energies, 4 runs (cell with vacuum): from 2.4 min (54 atoms, 10 k-points, bands at 21 k-points) to 12 min (144 atoms, 4 k-points, bands at 9 k-points) on 16 vCPUs (AMD EPYC), summing to 27 min.", "r²SCAN+rVV10 single point with band energies, 2 runs (18 atoms, bands at 1 k-point): 28 s (20 k-points) and 34 s (40 k-points) on 4 vCPUs (AMD EPYC).", "HSE06 single point with band energies (18 atoms, 24 k-points, bands at 1 k-point): 67 s on 32 vCPUs (AMD EPYC).", "HSE06 single point, 3 runs (cell with vacuum): from 77 s (36 atoms, 3 k-points) to 2.9 min (90 atoms, 1 k-point) on 16 vCPUs (AMD EPYC), summing to 6.6 min.", "Together these used 28 vCPU-hours.", "These runs were for 8 cuts of its faces together."]}}